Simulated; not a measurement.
{"formula": "La2WO6", "space_group": "P2_12_12_1", "property": "lattice thermal conductivity", "of": {"temperature_K": 600}, "method": {"name": "the phonons' Boltzmann equation with three-phonon, four-phonon and isotope scattering, and wave-like tunnelling between branches, on forces from r²SCAN", "program": "The DFT code, phono3py 4.13 and FourPhonon 1.3, with our own scripts for the force constants", "known_error": "In our test of r²SCAN near 300 K on 7 crystals with such strongly damped phonons, it was typically a factor of 1.4 from the measured value, and mostly too low."}, "notes": ["The crystal is taken as perfectly ordered, and any mixing of its elements on one kind of site, as in a solid solution, would usually lower the conductivity, and greatly if their masses differ widely.", "The conductivity is a mean over directions, for the perfect lattice as it is at 0 K, whether or not that survives to this temperature.", "The force constants were fitted to the forces in 70 randomly displaced supercells, with Born charges found by perturbation theory with r²SCAN.", "The strongest bonds set the cubic forces' share, which says little of a loosely held atom.", "The carriers' medians are weighted by the heat that each mode carries, and that of the free path needn't be the product of the other two. These medians follow whichever modes still carry the heat, so more scattering can raise them.", "Branches are counted from the lowest at each wavevector.", "The phonons' mesh has 175 wavevectors, and a listed mode's share of the heat is that of all its equivalent wavevectors together. The modes nearest Γ also stand for the longer waves that the mesh misses, so their shares, and those of the lowest frequencies, depend on the mesh.", "Tunnelling between branches is in the conductivity, and is left out of the shares of the heat and of the medians.", "An element's sites are numbered in the order in which the structure lists them.", "Wavevectors q are in the reciprocal axes of the conventional cell.", "The values leave out spin–orbit coupling.", "The remaining notes are on the crystal's structure and ground state.", "A crystal with this formula and space group has been made, but this one began from another, predicted structure, and needn't have the same arrangement of atoms.", "In a wide-gap oxide of Ti, V, Nb, Ta, Mo or W, the gap in r²SCAN is typically 0 to 15% below the measured edge of absorption, by our tests."], "caution": "Some of these results are doubtful; see the notes after them.", "values": {"conductivity_W_per_m_K": 1.5, "conductivity_by_axis_W_per_m_K": {"a": 1.5, "b": 1.5, "c": 1.5}, "isotopically_pure_conductivity_W_per_m_K": 1.5, "conductivity_in_100_nm_grains_W_per_m_K": 1.3, "conductivity_by_axis_within_one_100_nm_grain_W_per_m_K": {"a": 1.4, "b": 1.3, "c": 1.3}, "frequency_below_which_heat_is_carried_in_100_nm_grains_cm-1": {"50%": 45, "90%": 162}, "percent_of_heat_by_the_lowest_three_branches_in_100_nm_grains": 66, "lattice_thermal_diffusivity_mm2_per_s": 0.57, "isochoric_heat_capacity_MJ_per_m3_K": 2.61, "heat_carriers": {"median_free_path_nm": 16, "median_speed_km_per_s": 2.2, "median_lifetime_ps": 6.2, "percent_of_heat_capacity_that_carries_half_the_heat": 0.42}, "frequency_below_which_heat_is_carried_cm-1": {"50%": 41, "90%": 117}, "percent_of_heat_by_frequency_cm-1": {"0 to 50": 66, "50 to 100": 22, "100 to 150": 4, "150 to 200": 1, "200 to 250": 1, "250 to 300": 1, "300 to 350": 1, "350 to 400": 1, "over 400": 4}, "percent_of_heat_by_branch": {"1": 27, "2": 26, "3": 19, "4": 5, "5": 3, "6": 2, "7 to 108": 18}, "modes_that_carry_the_most_heat": [{"branch": 3, "at": "q = (0, 0, 1/5)", "equivalent_wavevectors": 2, "frequency_cm-1": 32, "speed_km_per_s": 4.8, "lifetime_ps": 12, "percent_of_heat": 4.1}, {"branch": 3, "at": "q = (0, 1/5, 0)", "equivalent_wavevectors": 2, "frequency_cm-1": 35, "speed_km_per_s": 4.7, "lifetime_ps": 10, "percent_of_heat": 3.9}, {"branch": 3, "at": "q = (1/7, 0, 0)", "equivalent_wavevectors": 2, "frequency_cm-1": 45, "speed_km_per_s": 4.7, "lifetime_ps": 6.7, "percent_of_heat": 3.4}, {"branch": 3, "at": "q = (0, 1/5, 1/5)", "equivalent_wavevectors": 4, "frequency_cm-1": 45, "speed_km_per_s": 4.3, "lifetime_ps": 5.6, "percent_of_heat": 3.1}, {"branch": 1, "at": "q = (1/7, 1/5, 1/5)", "equivalent_wavevectors": 8, "frequency_cm-1": 30, "speed_km_per_s": 2.1, "lifetime_ps": 12, "percent_of_heat": 3.0}, {"branch": 2, "at": "q = (1/7, 1/5, 0)", "equivalent_wavevectors": 4, "frequency_cm-1": 29, "speed_km_per_s": 2.5, "lifetime_ps": 13, "percent_of_heat": 2.9}, {"branch": 1, "at": "q = (1/7, 0, 1/5)", "equivalent_wavevectors": 4, "frequency_cm-1": 26, "speed_km_per_s": 2.2, "lifetime_ps": 16, "percent_of_heat": 2.7}, {"branch": 2, "at": "q = (1/7, 1/5, 1/5)", "equivalent_wavevectors": 8, "frequency_cm-1": 33, "speed_km_per_s": 2.4, "lifetime_ps": 7.7, "percent_of_heat": 2.6}], "heat_capacity_weighted_anharmonic_linewidth_percent_of_frequency": 6.1, "cubic_forces_at_classical_thermal_displacements_percent_of_harmonic": 21, "four_phonon_percent_of_heat_carrying_phonons_scattering": 11, "tunnelling_percent_of_conductivity": 39}, "structure": {"cell": {"a": 5.473, "b": 9.418, "c": 10.378}, "sites": [["La", "4a", 0.0276, 0.1051, 0.4583], ["La", "4a", 0.0241, 0.2202, 0.8657], ["W", "4a", 0.0413, 0.4963, 0.3555], ["O", "4a", 0.0647, 0.8527, 0.0211], ["O", "4a", 0.1727, 0.9513, 0.2771], ["O", "4a", 0.1803, 0.6343, 0.2455], ["O", "4a", 0.2041, 0.6359, 0.8245], ["O", "4a", 0.2151, 0.1099, 0.0606], ["O", "4a", 0.2526, 0.5884, 0.4897]], "relaxed_in": "r²SCAN", "starting_structure": "a calculated one from the Alexandria database"}, "ground_state": {"method": "r²SCAN", "program": "dft", "energy_above_hull_meV_per_atom": 0, "magnetic_order": "none"}, "notes_on_the_results": {"notes": ["The conductivity would be 8% higher without four-phonon scattering, and unchanged in the relaxation-time approximation.", "Our own correction for the longest sound waves, which phono3py's mesh samples poorly, gives 11% of the conductivity.", "The grains' walls are taken to scatter every phonon. The conductivity in grains includes 0.58 W/(m K) of tunnelling, which was calculated again with the walls' scattering added to the modes' widths. The values by axis within one grain include tunnelling.", "Tunnelling isn't calculated again for the mean values without four-phonon scattering and with one isotope of each element, but is held at 0.58 W/(m K).", "By the fitted force constants, the lowest optical mode at Γ is 55 cm⁻¹, moving the atoms mostly along c, with 43% of its kinetic energy on La (32% on La1 and 11% on La2), 38% on W and 19% on O; and the lowest mode of the waves that double the cell, at q = (0, 0, 1/2), is 38 cm⁻¹, with 53% of its kinetic energy on La (28% on La1 and 25% on La2), 32% on W and 14% on O. Under 40 cm⁻¹ the fit can be off by tens of cm⁻¹, and can hide a weak instability. A mode can be low because its atoms are heavy, so these shares needn't show which atom is held most loosely.", "At 600 K its phonons are strongly damped. Heat then also shifts their frequencies, which is left out, and can change the value by a third or more.", "A separate calculation of its harmonic spectrum, by frozen waves, found no imaginary mode at its own wavevectors."]}, "run_times": {"this_property": ["Drawing of randomly displaced supercells: 5 s on 4 vCPUs (Intel Xeon).", "r²SCAN single point, 74 runs: from 8 s (108 atoms, 2 k-points) to 2.4 min (180 atoms, 4 k-points) on 16 vCPUs, summing to 50 min.", "r²SCAN DFPT permittivity and Born charges with their ground state (36 atoms, 24 k-points, further k-points of its own for the field's response): 52 s on 16 vCPUs (Intel Xeon).", "phono3py and FourPhonon, phonon Boltzmann transport with three-phonon scattering and randomly sampled four-phonon processes, after a fit of force constants to given forces (36 atoms, 175 three-phonon q-points): 12 min on 16 vCPUs (AMD EPYC).", "Together these used 17 vCPU-hours."]}}